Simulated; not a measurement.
{"formula": "NaMgF3", "space_group": "Pnma", "property": "large polarons", "method": {"name": "r²SCAN, by Fröhlich's model and Feynman's solution of it, from the band masses, the Born charges and the vibrations at Γ", "program": "dft", "known_error": "In our tests on six simple semiconductors and halides, the electrons' coupling lay within 20% of the value that follows from measurements in five (listed by Devreese, arXiv:cond-mat/0004497) and was half of it in CuCl (whose measured phonon we took from memory), and holes, edges of d or f bands and compounds of Pb, Bi or Po weren't tested."}, "notes": ["Masses are in electron masses, at the polar phonons' energy from each band edge, and α is the Fröhlich coupling. The model leaves out short-range forces, which can trap a carrier whatever its α.", "Here k is in the reciprocal vectors of the cell that is given.", "The remaining notes are on the crystal's structure and ground state.", "The gap of a halide in r²SCAN is typically 25 to 35% too narrow, by our tests."], "caution": "The crystal's structure or ground state is in some doubt; see the notes after the results.", "structure": {"cell": {"a": 5.483, "b": 7.622, "c": 5.318}, "sites": [["Na", "4c", 0.0523, 0.25, 0.486], ["Mg", "4a", 0, 0, 0], ["F", "4c", 0.469, 0.25, 0.595], ["F", "8d", 0.2039, 0.5498, 0.7009]], "relaxed_in": "r²SCAN", "starting_structure": "a measured one from the Crystallography Open Database"}, "values": {"electron_frohlich_coupling": 4.65, "electron_polaron_binding_meV": 259, "electron_polaron_mass_m_e": 1.8, "hole_frohlich_coupling": null, "hole_polaron_binding_meV": null, "hole_polaron_mass_m_e": null, "mean_longitudinal_polar_phonon_meV": 52}, "ground_state": {"method": "r²SCAN", "program": "dft", "energy_above_hull_meV_per_atom": 0, "magnetic_order": "none"}, "notes_on_the_results": {"notes": ["ε∞ is 1.90 and ε₀ is 6.79, and 1/ε∞ − 1/ε₀, as a mean over directions, is 0.376. The longitudinal polar modes that screen most lie between 25 and 74 meV.", "Electrons, at Γ: the conductivity mass is 0.55, and α uses ⟨√m⟩² = 0.55. Summed over the polar modes, α is 4.65, and with a mean phonon of 52 meV the length √(ħ/2mω) is 11.6 Å. The polaron is bound by 259 meV, and its mass is 1.8.", "Holes, at a point near k = (0.03, 0.29, 0.03): the conductivity mass is 13, and α uses ⟨√m⟩² = 12, over 3 bands. Summed over the polar modes, α is 21.50, and with a mean phonon of 52 meV the length √(ħ/2mω) is 2.5 Å. The polaron is bound by 2690 meV, and its mass is 54000. The bands' mixing, which is left out, would make the polaron heavier. By direction and band, the masses run from about 5.3 to 59 or more, so one mass stands for them only roughly. The polaron's binding and mass are unsure, since so strongly coupled a carrier may well trap itself and hop, which a large polaron's model doesn't describe. None of these numbers for the holes counts as a value, since in some directions their band turns back short of the energy at which its mass is fitted, so that the fitted masses jump from one direction to the next, and since in r²SCAN another valley, or a flat stretch of the band, lies within 0.05 eV of their edge, and the model leaves that out.", "Each band within 0.12 eV of an edge is calculated out to 0.4 Å⁻¹ from it, and interpolated smoothly between the calculated directions. The conductivity mass is from the carriers' mean squared speed in those bands, by Boltzmann's weights. Their kT is set to two fifths of the phonons' energy, so that a parabolic band's current would be carried at that energy.", "For the coupling and the range of masses, a band is taken as a parabola in each direction, which understates α and the polaron's mass where it flattens further out. Where it doesn't reach the phonons' energy, the parabola is fitted where it comes nearest to that, and is rough. In the coupling, a split-off band counts by its Boltzmann factor at 300 K, or is left out if it's over 0.04 eV away and flat in some direction. A polaron's mass is the conductivity mass times the factor that Feynman's whole solution gives for the ellipsoid that best fits its band.", "The remaining notes are on the crystal's structure and ground state.", "Only estimates put some other structures of this formula higher, so one may still be lower. They rest partly on a stored DFT result in the DFT code's r²SCAN, and partly on a structure that a learned potential relaxed, and DFT didn't."]}, "run_times": {"this_property": ["r²SCAN DFPT Γ-point phonons, permittivity and Born charges with their ground state (20 atoms, 36 k-points, further k-points of its own for the field's response): 29 s on 16 vCPUs (AMD EPYC).", "r²SCAN single point with band energies, 2 runs (20 atoms, 36 k-points): 9 s (bands at 56 k-points) and 17 s (bands at 393 k-points) on 16 vCPUs (AMD EPYC).", "r²SCAN single point with band energies (20 atoms, 36 k-points, bands at 1 k-point): 9 s on 4 vCPUs (AMD EPYC).", "Together these used 15 vCPU-minutes."]}}